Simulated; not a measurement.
{"formula": "CaCrF4", "space_group": "I4/mcm", "property": "effective masses", "method": {"name": "r²SCAN+U without spin–orbit coupling or phonons, as the bare bands' conductivity masses, averaged over each edge's carriers at 300 K", "program": "The DFT code and BoltzTraP2 26.3.1"}, "notes": ["A carrier's mass is the harmonic mean over directions.", "The distance to the next band is the least at one k-point, among the states within 0.1 eV of the edge.", "A density-of-states mass is that of one band with both spins which would hold as many carriers.", "The moments are held in their order, which a real crystal may have lost at 300 K. Another order, even of nearly the same energy, can halve or double a heavy mass.", "These masses can depend strongly on the U, and with the same U two codes differed by a quarter in one of our tests. Real carriers in such a crystal may hop as small polarons, which are left out.", "Coordinates of k are in the reciprocal axes of the conventional cell.", "The remaining notes are on the crystal's structure and ground state.", "In our tests on five chlorides and bromides, the gap in r²SCAN with a U was up to 1.5 eV too narrow. We have tested no fluoride, whose gap may be several eV too narrow.", "r²SCAN+U can choose the wrong magnetic order, or give one to a crystal that really has none."], "caution": "Some of these results are doubtful; see the notes after them.", "structure": {"cell": {"a": 5.421, "c": 10.592}, "sites": [["Ca", "4a", 0, 0, 0.25], ["Cr", "4d", 0, 0.5, 0], ["F", "16l", 0.185, 0.685, 0.13]], "relaxed_in": "r²SCAN+U (U = 1 eV on Cr)", "starting_structure": "a calculated one from the Alexandria database"}, "values": {"electron_mass_mₑ": 4.4, "electron_masses_by_direction_mₑ": {"in the ab plane": 7.6, "along c": 2.4}, "electron_density_of_states_mass_mₑ": 4.6, "effective_density_of_conduction_states_at_300_K_per_cm3": 2.4e+20, "conduction_bottom_at": "zone-boundary point k = (0.5, 0.5, 0)", "distance_to_the_next_conduction_band_of_its_spin_eV": 0.1, "distance_to_the_conduction_bottom_of_the_other_spin_eV": 0.22, "hole_mass_mₑ": 27, "hole_masses_by_direction_mₑ": {"in the ab plane": 36, "along c": 18}, "hole_density_of_states_mass_mₑ": 17, "effective_density_of_valence_states_at_300_K_per_cm3": 1.8e+21, "valence_top_at": "zone-boundary point k = (0.5, 0.5, 0)", "distance_to_the_next_valence_band_of_its_spin_eV": 0.0, "distance_to_the_valence_top_of_the_other_spin_eV": "over 3"}, "ground_state": {"method": "r²SCAN+U", "program": "dft", "energy_above_hull_meV_per_atom": 0, "magnetic_order": "ferromagnetic", "kind_of_order_is_decided_in_this_method": false}, "notes_on_the_results": {"notes": ["Holes, whose edge lies at the zone-boundary point k = (0.5, 0.5, 0): 36.0 mₑ in the ab plane and 17.5 along c, with a harmonic mean of 26.6. Their density-of-states mass, that of one band with both spins which would hold as many carriers as all their valleys do, is 17.2 mₑ. At the edge's own wavevector, the next band of its spin lies 0.12 eV lower. Among the states within 0.1 eV of the edge, that vertical distance falls to zero. The other spin's edge lies about 4.12 eV lower.", "HSE06 puts the conduction bottom at Γ, so the electrons' masses may differ from these.", "The remaining notes are on the crystal's structure and ground state.", "The lowest calculated mixture of competing phases rests on the fitted energy of Cr, with which that metal's compounds are usually off by 0.1 eV for each of its atoms, and seldom by over 0.3. Alloys and other metal-rich compounds of Cr are left out in r²SCAN+U, and one of them might lower the mixture.", "The magnetic order is undecided, since the lowest states are too close to rank with confidence.", "The gap depends on the order: in r²SCAN+U and on the same k-points, another state, with opposed spins and no net moment, has a gap that is 0.17 eV wider."], "on_the_method": {"known_error": "We have no test on magnets or on bands as narrow as its electrons' and holes', whose masses depend strongly on the functional and the U, and whose real carriers often hop as small polarons."}}, "run_times": {"this_property": ["r²SCAN+U single point with band energies, 5 runs (12 atoms, 256 k-points, spin-polarised): from 11 s (bands at 70 k-points) to 25 s (bands at 320 k-points) on 16 vCPUs (AMD EPYC), summing to 90 s.", "BoltzTraP2, band interpolation and Boltzmann transport (12 atoms, 7 bands, 259 irreducible k-points): 6 s on 4 vCPUs (AMD EPYC).", "Together these used 24 vCPU-minutes."]}}